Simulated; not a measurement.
{"material": "amorphous Al₆₅Si₁₆Hf₁₀Zr₉ oxide", "nominal_atomic_percent": {"Al": 24.3, "Hf": 3.74, "O": 62.62, "Si": 5.98, "Zr": 3.36}, "how_its_cells_were_made": "The learned potential PET-MAD-S 1.6 cooled 6 melts of about 99 atoms (starting temperature 3000 to 3500 K) at 67 to 76 K/ps, with its pressure corrected to DFT's, to 45% of their starting temperature, and then to 300 K in a few ps. VASP, in r²SCAN+rVV10 without spin, then relaxed each glass's atoms and volume at 0 K. Springs kept the hot anions from pairing. So fast a quench leaves more disorder than a real glass has, and the composition may really crystallise or unmix.", "cell": "Number 1 of 6. One cell's values scatter about the glass's.", "atoms_in_the_cell": {"Al": 24, "Hf": 4, "O": 62, "Si": 6, "Zr": 3}, "structure": {"method": "A learned potential's quench, last relaxed in r²SCAN+rVV10 by our DFT code.", "cubic_cell_side_angstrom": 10.556, "positions_angstrom": {"Al": [[3.54, 6.45, 1.47], [4.08, 8.75, 6.52], [6.57, 9.94, 0.4], [2.7, 1.83, 7.99], [2.92, 7.23, 8.86], [4.73, 3.98, 4.75], [8.74, 10.55, 2.71], [10.39, 6.26, 9.17], [3.39, 9.26, 0.15], [7.26, 2.37, 9.91], [8.01, 4.62, 1.26], [5.34, 2.67, 7.18], [6.72, 6.85, 2.07], [2.91, 3.36, 2.1], [2.23, 9.01, 2.81], [7.07, 1.58, 4.64], [10.24, 8.54, 4.87], [9.07, 5.37, 4.14], [2.48, 4.5, 9.88], [7.33, 8.8, 4.77], [4.3, 1.73, 10.08], [0.13, 6.46, 6.4], [4.59, 7.09, 3.9], [4.16, 5.68, 6.92]], "Hf": [[1.94, 0.37, 5.01], [10.28, 2.41, 2.71], [1.17, 0.65, 0.28], [1.16, 9.41, 8.0]], "O": [[7.11, 8.05, 0.78], [3.01, 7.44, 2.88], [1.1, 7.34, 8.77], [8.55, 1.33, 10.43], [2.34, 2.02, 6.27], [4.92, 9.49, 1.14], [2.95, 2.89, 9.47], [9.33, 6.74, 10.43], [9.68, 5.67, 7.64], [0.13, 0.2, 6.14], [7.5, 7.27, 8.69], [1.41, 5.32, 6.13], [3.22, 10.46, 3.41], [3.06, 3.59, 3.87], [7.6, 7.82, 6.14], [3.32, 7.27, 7.07], [7.65, 9.69, 9.58], [1.55, 2.34, 1.72], [2.78, 4.88, 1.09], [5.79, 1.48, 3.07], [4.46, 5.75, 5.01], [9.64, 3.87, 1.25], [6.6, 10.4, 4.76], [5.96, 1.16, 10.33], [1.87, 9.33, 1.16], [5.07, 6.3, 2.28], [8.7, 3.82, 9.48], [8.16, 4.73, 5.49], [6.76, 3.01, 8.21], [6.41, 7.97, 3.47], [3.29, 5.49, 8.73], [9.97, 6.77, 4.73], [5.81, 2.56, 5.47], [3.51, 7.4, 0.04], [7.03, 5.73, 0.36], [1.06, 9.24, 4.07], [4.17, 3.92, 6.61], [4.48, 8.64, 4.79], [8.3, 1.88, 5.95], [6.96, 3.18, 1.08], [0.31, 2.26, 10.03], [10.24, 0.48, 1.9], [8.47, 1.65, 3.4], [1.54, 0.71, 8.61], [10.37, 4.14, 3.91], [8.9, 9.3, 4.04], [9.05, 0.71, 7.99], [2.91, 9.05, 8.97], [8.05, 5.68, 2.7], [5.85, 6.05, 7.28], [0.19, 8.23, 6.54], [10.36, 9.9, 9.73], [0.66, 4.77, 9.81], [4.36, 2.73, 1.24], [4.43, 1.51, 8.14], [10.31, 2.89, 6.86], [3.19, 0.52, 0.08], [7.21, 10.22, 2.01], [5.7, 3.97, 3.24], [0.8, 1.84, 4.24], [5.54, 8.73, 7.46], [2.68, 9.85, 6.52]], "Si": [[9.66, 1.35, 6.66], [5.74, 2.82, 2.14], [8.91, 0.08, 9.47], [10.11, 3.59, 10.23], [6.58, 7.49, 7.37], [7.76, 7.05, 10.23]], "Zr": [[1.43, 3.6, 5.28], [8.45, 3.94, 7.19], [5.29, 10.03, 3.14]]}}, "density": {"method": "The volume that VASP's r²SCAN+rVV10 gave after the learned potential's quench.", "known_error": "It was 4% from the measured density (root mean square) in 45 oxide glasses and dense films.", "g_per_cm3": 3.95}, "thermal_conductivity": {"method": "Calculated by the harmonic theory of Allen and Feldman, in r²SCAN+rVV10 without spin, by our plane-wave PAW DFT code. That relaxed the cell's atoms again at its volume, to 0.003 eV/Å, and found its force constants by perturbation theory, at 500 eV and Γ. They were interpolated to 4×4×4 wavevectors, with the long-ranged forces of the Born charges. A mode's diffusivity sums its couplings to the others by the heat flux, and we gave that sum's delta function a Gaussian's standard deviation of 1.5 meV, which is four spacings of the lower half of the modes. The modes have Bose–Einstein statistics, and the structure is frozen at every temperature. Anharmonicity, the long free paths of sound waves, any electrons' heat and a film's interfaces are left out.", "known_error": "It usually reads low, and it failed its check on films. For about 55 bulk oxide glasses at room temperature, it gave a median 0.8 of the measured value, and 0.65 to 1.1 for eight in ten. About a quarter of those were measured as diffusivities, which we multiplied by our own heat capacities. For 19 oxide and nitride films the median was 0.8 too, but that range was 0.5 to 1.6, and it predicted the changes between one laboratory's films no better than assuming none. In–Zn and In–Ga–Zn oxides read 0.45 to 0.75, and no oxide of Hf or Zr could be checked. Other temperatures are nearly unchecked, and the cold values can be much lower still, as Si₃N₄'s was at 100 K.", "at_300_k_w_per_m_k": 1.0, "along_x_y_and_z_at_300_k_w_per_m_k": [0.904, 0.982, 1.12], "by_temperature_w_per_m_k": {"100 K": 0.409, "150 K": 0.626, "200 K": 0.79, "250 K": 0.911, "300 K": 1.0, "400 K": 1.12, "500 K": 1.19, "600 K": 1.23}}, "dielectric_response": {"method": "Perturbation theory in r²SCAN+rVV10 by our DFT code, on a shifted 2×2×2 mesh, with the ions' part from the harmonic modes at Γ. One soft mode can dominate that part in a cell.", "known_error": "These weren't themselves checked against measurements. In 356 oxide cells both constants were a median 2% above those of a method in VASP, whose static constant erred by about 25% against measured oxides. That one was 1.6 to 1.8 times too high for five of nine films with much La or Zr, and only 0.4 to 0.6 of the four highest measured constants, those of Nb₂O₅, SrTa₂O₆, LaLuO₃ and a bismuth borate.", "electronic_dielectric_constant": 2.98, "static_dielectric_constant": 8.84, "mean_born_charges_e": {"Al": 2.81, "Hf": 4.6, "O": -1.91, "Si": 3.2, "Zr": 4.46}}, "run_times": ["r²SCAN+rVV10 relaxation, perturbation theory with a field and Allen–Feldman sums in our DFT code (99 atoms): 473 s on 16 vCPUs (AMD EPYC)."]}